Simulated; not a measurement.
{"formula": "HgCd7Te8", "space_group": "F-43m", "property": "point defect", "of": {"defect": "Hg on Cd's site", "site": ["Cd", "24g", 0.0003, 0.25, 0.25]}, "method": {"name": "HSE06 supercell at one k-point, with the atoms relaxed from where r²SCAN+rVV10 left them after a search in PBEsol, and corrected for its size, with r²SCAN+rVV10's changes of energy in a larger supercell of 128 atoms", "program": "VASP 6.6.1, with our DFT code for the band gap and the permittivities, and pydefect 0.10.1 for the correction", "known_error": "This sort of defect wasn't checked systematically, but donors' levels deeper than 0.1 eV were 0.3 eV from measured ones on average, and anion vacancies' 0.5 eV; those tests had no larger supercell and no relaxation in the hybrid."}, "notes": ["An electron that might trap itself beside it wasn't sought. Only the nearest neighbours are listed, so longer bonds may be left out. An element's sites are numbered in the order in which the structure lists them.", "The remaining notes are on the crystal's structure and ground state.", "Without spin–orbit coupling, a narrow gap in r²SCAN+rVV10 of a compound of Sb, Te, Hg or Tl can be too wide as well as too narrow.", "With spin–orbit coupling a gap in r²SCAN+rVV10 is usually too narrow, so it needn't be nearer the real one than the gap without."], "caution": "The crystal's structure or ground state is in some doubt; see the notes after the results.", "values": {"host_band_gap_eV": 1.28, "stable_charges": [0], "transition_levels": []}, "structure": {"cell": {"a": 13.037}, "sites": [["Hg", "4a", 0, 0, 0], ["Cd", "4b", 0.5, 0.5, 0.5], ["Cd", "24g", 0.0003, 0.25, 0.25], ["Te", "16e", 0.375, 0.375, 0.375], ["Te", "16e", 0.8747, 0.8747, 0.8747]], "relaxed_in": "r²SCAN+rVV10", "starting_structure": "an ordered model of a disordered alloy, made by putting other elements into a structure from the Materials Project or the Crystallography Open Database and relaxing it with the learned potential PET-OMat"}, "ground_state": {"method": "r²SCAN+rVV10", "program": "our DFT code", "energy_above_hull_meV_per_atom": 2, "magnetic_order": "none"}, "notes_on_the_results": {"notes": ["Charges from +2 to −2 were calculated, in a supercell of 64 atoms whose images lie 13.0 Å apart. There, at one mean-value k-point, away from Γ, VASP relaxed 39 defect structures with PBEsol, and then, with r²SCAN+rVV10, the best at each charge that the defect held. A relaxation stops, often at its first step in the second functional, once it is predicted to gain under 4 meV more in the first or 8 meV in the second, and that gain is counted. One that runs out of steps may have up to 50 meV left. The size correction (after Kumagai and Oba) uses a static permittivity of 11.7. Each of two sites of Cd had its own search through the charges. The numbers here are for the site Cd2, on which the defect costs least in r²SCAN+rVV10, to within 0.1 eV, in mid-gap.", "VASP then relaxed the perfect cell and two of the defect's structures in HSE06, on the same lattice but without dispersion forces. The perfect cell's atoms moved by up to 0.01 Å, which gained 0.01 eV, and the defect's structures were given the same moves beforehand. The valence-band top is the perfect cell's highest level, moved by r²SCAN's step from its k-point to the true top, and the gap of 1.3 eV is HSE06's by our DFT code. These values leave out spin–orbit coupling, which narrows the ground state's gap by 0.25 eV.", "With r²SCAN+rVV10, VASP also relaxed the states that are stable or nearly so in a larger supercell, of 128 atoms whose images lie 18.4 Å apart, and corrected them likewise. That changed their energies by 0.00 eV at 0. HSE06 wasn't run in that cell, and its energies at those charges are given the same changes.", "The defect is neutral at every Fermi level, with no level found in the gap. No positive state was found to be stable in the gap (though the crossing (+2/0) lies only 0.18 eV inside the valence band). No negative state was found to be stable in the gap.", "Counting from the valence-band top, the study from r²SCAN+rVV10's energies, in the same gap, has no level in the gap.", "At a charge of 0, it has 4 Te at 2.83 Å, where Cd had 4 Te at 2.82 Å.", "At a charge of +2 it can rearrange, but the best such structure that was found misses being stable by 0.35 eV where it comes nearest: it has 4 Te at 2.67 to 3.15 Å, where Cd had 4 Te at 2.82 Å, and lies 1.1 Å off the site, and 2 Te atoms have moved 0.9 Å towards the defect's site, and two Te have formed a bond of 2.80 Å.", "The defect's own relaxation in HSE06 gained 0.07 eV at +2 and 0.00 eV at 0.", "The levels on the other site are only for information, and are from r²SCAN+rVV10's energies in the first supercell, counted from HSE06's valence-band top. On Cd1 it costs 0.01 eV more in mid-gap, and has no level in the gap.", "The remaining notes are on the crystal's structure and ground state.", "The ground state's band edges weren't searched for again with spin–orbit coupling, so its gap with that may be too wide."]}, "run_times": {"this_property": ["Our DFT code, r²SCAN single point, 2 runs (16 atoms): 5 s (16 k-points) and 16 s (4×4×4 k-mesh) on 4 vCPUs (AMD EPYC).", "Our DFT code, r²SCAN single point with band energies (16 atoms, 4×4×4 k-mesh, bands at 20 k-points): 15 s on 16 vCPUs (AMD EPYC).", "Our DFT code, r²SCAN single point with band energies, 2 runs (16 atoms, 4×4×4 k-mesh): 23 s (bands at 2 k-points) and 26 s (bands at 4 k-points) on 4 vCPUs (AMD EPYC).", "Our DFT code, HSE06 single point with band energies (16 atoms, 3×3×3 k-mesh, bands at 1 k-point): 93 s on 16 vCPUs (AMD EPYC).", "Our DFT code, r²SCAN DFPT Γ-point phonons, permittivity and Born charges with their ground state (16 atoms, 4×4×4 k-mesh, further k-points of its own for the field's response): 3.0 min on 16 vCPUs (AMD EPYC).", "pydefect, finite-size charge corrections, 34 runs: 2 to 3 s each on 4 vCPUs, summing to 78 s.", "Its runs, timed or not, include those on the perfect crystal, and the semilocal search for the defect's structures."]}}